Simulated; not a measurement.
{"material": "amorphous Si at 2.378 g/cm³", "nominal_atomic_percent": {"Si": 100.0}, "how_its_cells_were_made": "Learned potentials (NEPs) cooled 6 melts of about 100 atoms (starting temperature 1700 to 2000 K) at 1.5 to 6.8 K/ps, at the stated density. Of several coolings of each, the amorphous one of lowest energy was annealed by the learned potential PET-MAD. The amorphous ones were 6 from NEP89. VASP, in r²SCAN+rVV10 without spin, then relaxed each glass's atoms at 0 K. Springs hindered gas molecules from forming while it was hot. The density is an input. So fast a quench leaves far more dangling bonds than a real film has, and the composition may really crystallise or unmix.", "cell": "Number 4 of 6. One cell's values scatter about the glass's.", "atoms_in_the_cell": {"Si": 100}, "structure": {"method": "A learned potential's quench, last relaxed in r²SCAN+rVV10 by our DFT code.", "cubic_cell_side_angstrom": 12.517, "positions_angstrom": {"Si": [[1.47, 8.15, 7.23], [4.92, 2.57, 6.93], [10.57, 8.77, 8.55], [12.24, 3.34, 9.38], [4.48, 11.39, 6.91], [5.39, 1.82, 10.43], [6.24, 1.67, 1.85], [1.84, 4.82, 7.2], [3.89, 5.84, 6.6], [0.92, 12.06, 3.06], [8.8, 3.49, 8.0], [4.98, 0.72, 3.52], [8.26, 11.79, 6.89], [6.98, 8.42, 6.09], [5.3, 5.12, 10.05], [7.06, 8.34, 2.33], [11.71, 2.01, 11.26], [2.61, 2.76, 6.44], [2.72, 1.09, 3.08], [12.1, 6.24, 4.2], [10.65, 11.24, 0.22], [7.49, 10.46, 5.17], [1.66, 4.95, 9.55], [8.92, 11.57, 1.78], [8.12, 0.59, 10.79], [10.41, 4.84, 9.01], [3.31, 1.38, 9.27], [9.34, 10.33, 3.72], [10.4, 0.11, 10.88], [2.02, 9.63, 5.52], [8.26, 1.09, 5.34], [0.44, 7.85, 2.61], [5.03, 5.74, 4.57], [5.08, 11.16, 0.46], [0.54, 3.57, 1.53], [9.29, 5.93, 10.72], [5.26, 0.68, 8.19], [2.42, 3.17, 4.19], [7.14, 12.01, 8.98], [6.86, 4.28, 4.55], [5.51, 4.7, 7.77], [1.07, 1.01, 6.34], [3.56, 9.98, 1.85], [9.7, 6.32, 4.15], [11.82, 1.65, 7.73], [1.03, 11.24, 8.93], [11.13, 10.96, 5.08], [3.65, 7.71, 7.89], [0.3, 11.63, 0.89], [8.72, 6.79, 6.25], [3.96, 9.5, 4.13], [7.37, 4.68, 11.17], [3.49, 6.65, 9.92], [2.49, 6.59, 2.09], [7.16, 10.23, 0.96], [10.85, 5.59, 12.41], [0.38, 6.06, 11.25], [2.46, 12.15, 10.5], [6.14, 2.14, 5.03], [3.52, 3.54, 10.22], [7.29, 8.94, 11.45], [4.01, 7.89, 0.86], [0.41, 9.9, 3.96], [0.21, 6.33, 6.43], [10.97, 7.55, 1.3], [0.34, 9.05, 9.06], [8.41, 4.79, 2.85], [2.21, 2.0, 1.03], [1.1, 0.74, 12.0], [9.36, 8.27, 10.53], [0.34, 4.07, 3.76], [10.69, 6.66, 7.56], [1.75, 5.22, 0.41], [7.59, 2.69, 9.93], [5.36, 9.25, 7.66], [0.67, 8.39, 11.28], [6.26, 7.3, 0.43], [10.99, 3.34, 0.55], [11.41, 12.16, 8.79], [6.18, 0.61, 12.27], [3.69, 4.78, 3.04], [5.21, 3.82, 1.5], [10.96, 9.02, 12.06], [8.33, 1.07, 2.82], [1.38, 9.55, 0.94], [7.52, 4.88, 6.7], [9.99, 2.33, 6.36], [6.06, 10.05, 9.74], [9.7, 2.89, 2.46], [9.33, 8.16, 2.84], [3.46, 3.64, 12.51], [4.1, 10.51, 10.96], [7.0, 5.13, 0.91], [12.04, 0.59, 4.59], [3.1, 8.43, 11.32], [5.69, 7.9, 4.21], [11.08, 2.74, 4.33], [2.13, 11.52, 6.88], [5.34, 11.29, 4.72], [10.32, 10.75, 7.29]]}}, "density": {"method": "It's an input.", "g_per_cm3": 2.38}, "pressure": {"method": "The static pressure at that density, in r²SCAN+rVV10 by our DFT code.", "known_error": "It was within 1.5 GPa of VASP's in 19 films. It depends on the quench, and isn't a prediction of a deposited film's stress.", "gpa": 2.3}, "thermal_conductivity": {"method": "Calculated by the harmonic theory of Allen and Feldman, in r²SCAN+rVV10 without spin, by our plane-wave PAW DFT code. That relaxed the cell's atoms again at its volume, to 0.003 eV/Å, and found its force constants by perturbation theory, at 500 eV and the k-point (¼, ¼, ¼). They were interpolated to 4×4×4 wavevectors, with the long-ranged forces of the Born charges. A mode's diffusivity sums its couplings to the others by the heat flux, and we gave that sum's delta function a Gaussian's standard deviation of 1.1 meV, which is four spacings of the lower half of the modes. The modes have Bose–Einstein statistics, and the structure is frozen at every temperature. Anharmonicity, the long free paths of sound waves, any electrons' heat and a film's interfaces are left out.", "known_error": "It failed its check, and can read far too low. For 17 films of silicon nitride, silicon and carbon at room temperature, it gave a median 0.7 of the measured value, and 0.4 to 1.0 for eight in ten. It told them apart no better than one constant does. Hydrogenated silicon came out at a third of the measured value, and a bulk diamond-like carbon at under a tenth. Three carbon films read 0.8 to 1.5 at room temperature, and 0.4 to 0.9 at 100 K.", "cautions": ["Some of these results are doubtful; see the notes after them."], "at_300_k_w_per_m_k": 0.92, "along_x_y_and_z_at_300_k_w_per_m_k": [0.966, 0.888, 0.905], "by_temperature_w_per_m_k": {"100 K": 0.538, "150 K": 0.719, "200 K": 0.822, "250 K": 0.882, "300 K": 0.92, "400 K": 0.961, "500 K": 0.982, "600 K": 0.994}, "notes_on_the_results": {"cautions": ["In this cell, halving or doubling the Gaussian changes the value at 300 K by 18%.", "In this cell, halving or doubling the Gaussian changes the value at 100 K by 24%."]}}, "dielectric_response": {"method": "Perturbation theory in r²SCAN+rVV10 by our DFT code, on a shifted 2×2×2 mesh, with the ions' part from the harmonic modes at Γ. One soft mode can dominate that part in a cell.", "known_error": "These weren't checked against measurements, and defect levels in a quenched cell's gap can inflate them. In 16 cells the electronic constant was a median 7% above that of a method in VASP, and the static one 11%.", "electronic_dielectric_constant": 18.9, "static_dielectric_constant": 19.7, "mean_born_charges_e": {"Si": 0.0}}, "run_times": ["r²SCAN+rVV10 relaxation, perturbation theory with a field and Allen–Feldman sums in our DFT code (100 atoms): 1,427 s on 16 vCPUs (AMD EPYC)."]}